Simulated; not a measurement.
{"formula": "C14H13N5O5", "space_group": "P-1", "property": "doping limits", "method": {"name": "r²SCAN+rVV10 supercells of the charged native defects, at one k-point, corrected for their size, and set against HSE06's band edges", "program": "VASP 6.6.1, with our DFT code for the band edges and the permittivity, and pydefect 0.10.1 for the correction", "known_error": "Where two crystals' limits differed by 0.75 eV or more, the one with the lower value had reached the higher measured carrier density in 26 of 26 p-type pairs, mostly against three oxides, and 36 of 47 n-type ones, and in wide gaps the limits can be too hopeful by 0.7 eV or more."}, "notes": ["A limit is the Fermi level at which the first of these native defects costs nothing, and says nothing of whether a dopant dissolves or is shallow."], "caution": "Some of these results are doubtful; see the notes after them.", "values": {"host_band_gap_eV": 2.57, "p_type_limit_above_valence_band_eV": null, "n_type_limit_below_conduction_band_eV": 0.9, "growth_for_these_limits": "the only one that competing phases leave"}, "structure": {"cell": {"a": 5.814, "b": 7.672, "c": 16.149, "alpha": 82.38, "beta": 81.01, "gamma": 86.44}, "sites": [["C", "2i", 0.0386, 0.4538, 0.1149], ["C", "2i", 0.0309, 0.4839, 0.807], ["C", "2i", 0.0707, 0.2212, 0.5222], ["C", "2i", 0.1015, 0.9716, 0.1008], ["C", "2i", 0.1086, 0.0574, 0.2458], ["C", "2i", 0.1638, 0.5025, 0.2333], ["C", "2i", 0.2074, 0.5481, 0.312], ["C", "2i", 0.2184, 0.9768, 0.1768], ["C", "2i", 0.2306, 0.6957, 0.5524], ["C", "2i", 0.2702, 0.4042, 0.1132], ["C", "2i", 0.2946, 0.6253, 0.4679], ["C", "2i", 0.4195, 0.9938, 0.319], ["C", "2i", 0.4413, 0.9012, 0.1822], ["C", "2i", 0.458, 0.0918, 0.7459], ["H", "2i", 0.0645, 0.8803, 0.7543], ["H", "2i", 0.0425, 0.9307, 0.9016], ["H", "2i", 0.0679, 0.5584, 0.9327], ["H", "2i", 0.071, 0.1539, 0.3956], ["H", "2i", 0.0316, 0.8422, 0.1014], ["H", "2i", 0.225, -0.0063, 0.0426], ["H", "2i", 0.2029, 0.4383, 0.7813], ["H", "2i", 0.2862, 0.1503, 0.7392], ["H", "2i", 0.3245, 0.4825, 0.4751], ["H", "2i", 0.3726, 0.5014, 0.3328], ["H", "2i", 0.4523, 0.6858, 0.4325], ["H", "2i", 0.4933, 0.0059, 0.3755], ["H", "2i", 0.4667, 0.1624, 0.8703], ["O", "2i", 0.255, 0.1566, 0.5399], ["O", "2i", 0.3491, 0.4315, 0.1845], ["O", "2i", 0.3592, 0.322, 0.9832], ["O", "2i", 0.3431, 0.6752, 0.6106], ["O", "2i", 0.381, 0.7292, 0.931], ["N", "2i", 0.0202, 0.7852, 0.5514], ["N", "2i", 0.0481, 0.6409, 0.3539], ["N", "2i", 0.0901, 0.6784, 0.4281], ["N", "2i", 0.2063, 0.0664, 0.3147], ["N", "2i", 0.4264, 0.3278, 0.0521]], "relaxed_in": "r²SCAN+rVV10", "starting_structure": "a measured one from the Crystallography Open Database"}, "ground_state": {"method": "r²SCAN+rVV10", "program": "our DFT code", "energy_above_hull_meV_per_atom": 346, "magnetic_order": "none"}, "notes_on_the_results": {"notes": ["The limits are from vacancies of C, H, O and N; the vacancies of whole C₈N₄H₆O₅ and C₆NH₇ groups; interstitial C, H, O and N; the antisites C on H, C on O, C on N, H on C, H on O, H on N, O on C, O on H, O on N, N on C, N on H and N on O. Of the sites of C, H, O and N, only three each were calculated. Net charges are in brackets, with any spin. The elements' usual charges are no guide here, so each is taken with its electrons paired at growing charges of both signs, up to one that is too great for it, and beyond 4 only as far as its ions' full charges lead. Unpaired electrons are tried where one of those states has a level for them. A listed state needn't be the defect's stable one anywhere in the gap, and at a high charge may include carriers that the host traps beside it. A defect that rebuilds its bonds in a way that wasn't calculated may cost less, which would make a limit too hopeful. No group was calculated as an interstitial. The supercell has 148 atoms, and its images lie 9.3 Å apart. There, at one mean-value k-point, away from Γ, VASP relaxed 478 defect structures with PBEsol, and then, with r²SCAN+rVV10, each defect's best at each charge that it held. A relaxation stops, often at its first step in the second functional, once it is predicted to gain under 4 meV more in the first or 8 meV in the second, and that gain is counted. One that runs out of steps may have up to 50 meV left. The size correction (after Kumagai and Oba) uses a static permittivity of 2.7 to 6.2 by axis.", "Aligned by the mean electrostatic potential, HSE06's valence-band top lies 0.33 eV below r²SCAN+rVV10's, and its conduction-band bottom 0.33 eV above r²SCAN+rVV10's, whose gap is 1.91 eV with the supercell's settings. The chemical potentials are bounded by the crystal's competing phases, calculated in our DFT code with r²SCAN+rVV10 at 0 K, and by H₂, N₂ and O₂ at 1000 K and 1 bar, with free energies from CODATA and the NIST-JANAF tables. Any lower form of its own formula is ignored. These energies put the crystal 345 meV per atom above its competing phases of other formulas, so it is taken as level with them, which narrows the chemical potentials' range or fixes them. No growth is in equilibrium with so unstable a crystal. Its own atoms' chemical potentials are on average 0.34 eV higher than those that are used, and one element's may be many times that, which could shift a limit either way. By that average the C₆NH₇ vacancy, which sets the p-type limit, would cost 4.8 eV more. So that limit doesn't count as a value, by any hybrid's band edges.", "p-type limit, only for information: 2.41 eV, counted from the valence-band top into the gap. With the Fermi level there, the C₆NH₇ vacancy (+, spin 1/2) costs nothing. This is with chemical potentials, counted from the elements at 0 K, of 0.00 eV for C, −0.59 eV for H, −2.23 eV for O and −0.03 eV for N, in equilibrium with elemental C, solid C₃H₃O₃N₃ from the Materials Project, solid NH₄CH₂O₂N from the Materials Project and solid NH₄HCO₃ from the Materials Project. By these energies the crystal can't form from H₂, N₂ and O₂ at 1000 K and 1 bar (−0.71 eV for H, −1.03 eV for N and −1.10 eV for O).", "In that growth, with the Fermi level at the valence-band top, the formation energies, in the order in which the donors would pin it, are −2.41 eV for the C₆NH₇ vacancy (+, spin 1/2), −1.80 eV for H on O (+), −1.39 eV for N on C (+), −1.15 eV for the N vacancy (+), −0.91 eV for the O vacancy (+, spin 1/2), −0.67 eV for interstitial H (+), 0.08 eV for the H vacancy (+), 0.45 eV for interstitial C (2+), 0.32 eV for H on C (+), 0.55 eV for O on N (+), 0.55 eV for interstitial C (+, spin 1/2), 0.75 eV for O on H (+), 0.78 eV for N on O (+), 1.01 eV for C on N (+), 1.02 eV for interstitial N (+), 3.67 eV for N on H (2+), 2.35 eV for N on H (+, spin 1/2), 5.06 eV for interstitial O (2+), 5.47 eV for C on O (2+), 3.47 eV for interstitial O (+, spin 1/2) and 4.38 eV for C on O (+, spin 1/2). Where a defect costs more at a greater charge, by these energies it never takes that charge with the Fermi level in the gap. For a lower form of the N vacancy (+), a lower form of interstitial H (+), a lower form of interstitial O (2+), interstitial N (3+), C on H (+), C on H (3+), a lower form of C on O (2+), a lower form of H on C (+), H on C (3+), H on N (2+), O on C (2+), a lower form of O on N (+) and a lower form of N on H (2+) there is only a rough estimate from PBEsol, by which each would pin the Fermi level later. Around the C₆NH₇ vacancy (+, spin 1/2), its 3 nearest H (at first 3.40 to 3.98 Å away) move by up to 0.1 Å outwards and 0.3 Å inwards, its 3 nearest N (at first 3.43 to 4.01 Å away) move about 0.15 Å inwards, its 6 nearest C (at first 3.44 to 4.13 Å away) move by up to 0.2 Å inwards, and its 2 nearest O (at first 3.46 to 3.53 Å away) move about 0.1 Å inwards, counted from where the group's middle was.", "n-type limit: 0.90 eV, counted from the conduction-band bottom into the gap. With the Fermi level there, H on O (−) costs nothing. This is in the same growth.", "In that growth, with the Fermi level at the conduction-band bottom, the formation energies, in the order in which the acceptors would pin it, are −0.90 eV for H on O (−), −0.80 eV for N on O (−), −0.18 eV for the C vacancy (−, spin 1/2), −0.09 eV for H on C (−), 0.33 eV for O on H (−), 0.45 eV for the H vacancy (−), 0.50 eV for C on N (−), 1.95 eV for H on N (2−), 1.01 eV for interstitial N (−), 1.01 eV for H on N (−, spin 1/2), 1.31 eV for interstitial H (−), 3.14 eV for C on O (2−), 1.69 eV for O on N (−), 3.45 eV for N on H (2−), 2.05 eV for the N vacancy (−), 2.13 eV for C on O (−, spin 1/2), 2.93 eV for N on H (−, spin 1/2) and 5.02 eV for C on H (−, spin 1). Where a defect costs more at a greater charge, by these energies it never takes that charge with the Fermi level in the gap. For a lower form of the N vacancy (−), interstitial C (2−), a lower form of C on H (−, spin 1) and a lower form of N on H (2−) there is only a rough estimate from PBEsol, by which each would pin the Fermi level later. H on O (−) has 1 N at 1.02 Å, where O had 1 N at 1.23 Å, and lies 0.3 Å off the site.", "HSE06 often falls short in a gap this wide. DD-RSH-CAM, a hybrid whose exact exchange follows the crystal's screening in r²SCAN, puts the band edges 4.0 eV apart, by our DFT code and without spin–orbit coupling. In oxides that is often 0.5 eV or more too wide. With its edges in place of HSE06's, the same defects would give an n-type limit of 1.55 eV. In our tests on four oxides and nitrides, published n-type limits lay within about 0.2 eV of DD-RSH-CAM's, and three p-type ones between the two hybrids'.", "The C vacancy (2+), the C vacancy (+), the H vacancy (3+), the H vacancy (2+), the O vacancy (2+), the O vacancy (4+), the O vacancy (3+), the N vacancy (3+), the N vacancy (2+), the C₈N₄H₆O₅ vacancy (2+), the C₆NH₇ vacancy (2+), interstitial C (4+), interstitial C (3+), interstitial H (3+), interstitial H (2+), interstitial O (4+), interstitial O (3+), interstitial N (5+), interstitial N (4+), C on O (4+), C on O (3+), C on N (3+), C on N (2+), H on C (5+), H on C (4+), H on O (3+), H on O (2+), H on N (4+), H on N (3+), O on C (4+), O on C (3+), O on H (3+), O on H (2+), O on N (3+), O on N (2+), N on C (3+), N on C (2+), N on H (4+), N on H (3+), N on O (3+) and N on O (2+) are left out, since each doesn't hold that charge here, and takes electrons from the valence band or from distant atoms. The C vacancy (2−), the H vacancy (3−), the H vacancy (2−), the O vacancy (2−), the O vacancy (−), the N vacancy (3−), the N vacancy (2−), the C₈N₄H₆O₅ vacancy (2−), the C₆NH₇ vacancy (2−), the C₆NH₇ vacancy (−), interstitial C (4−), interstitial C (3−), interstitial H (3−), interstitial H (2−), interstitial O (2−), interstitial O (−), interstitial N (3−), interstitial N (2−), C on H (3−), C on H (2−), C on O (4−), C on O (3−), C on N (3−), C on N (2−), H on C (3−), H on C (2−), H on O (3−), H on O (2−), H on N (4−), H on N (3−), O on C (2−), O on C (−), O on H (3−), O on H (2−), O on N (3−), O on N (2−), N on C (−), N on H (4−), N on H (3−), N on O (3−) and N on O (2−) are left out, since each doesn't hold that charge here, and gives electrons to the conduction band or to distant atoms. Whether a defect holds a charge was tested only in PBEsol or r²SCAN, so a state that is left out might be held with the Fermi level between r²SCAN's band edge and HSE06's. A hole or an electron in a wide orbital that is made of a band's own states is taken to move with that band's edge from r²SCAN to HSE06. The formation energies above include that change, which is 0.33 eV for the C₆NH₇ vacancy (+, spin 1/2), 0.67 eV for interstitial O (2+), 0.67 eV for C on O (2+), 0.67 eV for C on N (+), 0.67 eV for N on H (2+), 0.67 eV for N on O (+), 0.33 eV for the C vacancy (−, spin 1/2), 0.66 eV for C on N (−) and 0.66 eV for H on N (2−).", "The remaining notes are on the crystal's structure and ground state.", "Its volume ends 5% smaller than in the measured structure from which it began. The calculation leaves out thermal and zero-point expansion.", "In our tests on crystals of molecules, so narrow a gap in r²SCAN+rVV10 was typically 25 to 40% narrower than HSE06's, which may itself be too narrow."]}, "run_times": {"this_property": ["Our DFT code, r²SCAN single point, 2 runs (74 atoms): 9 s (18 k-points) and 33 s (60 k-points) on 16 vCPUs (AMD EPYC).", "Our DFT code, r²SCAN single point with band energies, 3 runs (74 atoms): from 17 s (32 k-points, bands at 4 k-points) to 26 s (18 k-points, bands at 72 k-points) on 16 vCPUs (AMD EPYC), summing to 65 s.", "Our DFT code, HSE06 single point with band energies (74 atoms, 18 k-points, bands at 3 k-points): 6.3 min on 32 vCPUs (AMD EPYC).", "Our DFT code, r²SCAN DFPT Γ-point phonons, permittivity and Born charges with their ground state (74 atoms, 24 k-points, further k-points of its own for the field's response): 3.7 min on 16 vCPUs (AMD EPYC).", "pydefect, finite-size charge corrections, 524 runs: 2 to 4 s each on 4 vCPUs, summing to 24 min.", "Our DFT code, r²SCAN DFPT permittivity and Born charges with their ground state (74 atoms, 24 k-points, further k-points of its own for the field's response): 99 s on 16 vCPUs (Intel Xeon).", "Our DFT code, RPA@r²SCAN dielectric matrix at one q-point with its ground state (74 atoms, 2 k-points, 2,939 empty bands, 100 eV screening cutoff): 10 min on 16 vCPUs (Intel Xeon).", "Our DFT code, DD-RSH-CAM single point (74 atoms, 18 k-points): 7.4 min on 32 vCPUs (Intel Xeon).", "Our DFT code, DD-RSH-CAM's screened stand-in single point with band energies (74 atoms, 18 k-points, bands at 3 k-points): 12 min on 32 vCPUs (Intel Xeon).", "Its runs, timed or not, include those on the perfect crystal, and any on an element, but not those behind its hull of competing phases."]}}